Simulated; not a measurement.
{"formula": "Rb4SnO4", "space_group": "P-1", "property": "elastic stiffness", "method": {"name": "r²SCAN, from the stresses under strains of about 1% with the atoms relaxed, at 0 K", "program": "dft", "known_error": "In our tests of r²SCAN on semiconductors and insulators without moments, the bulk modulus was typically 6% from the measured one (167 crystals), and the shear modulus 4%, mostly too high (57)."}, "notes": ["The constants are the independent ones, in Voigt's notation, with x along a and y in the plane of a and b.", "The first three moduli are a polycrystal's, as Hill's means of Reuss's and Voigt's bounds, and they give the sound speeds and the Debye temperature. The hydrostatic bulk modulus is a single crystal's, in the limit of zero pressure. The minimum conductivity is Cahill's estimate of what vibrations alone would carry in the same solid fully disordered, at high temperature, and isn't the crystal's.", "An elastically stable crystal can still have unstable vibrations.", "The values leave out spin–orbit coupling.", "The remaining notes are on the crystal's structure and ground state.", "The gap in r²SCAN is typically 20 to 30% too narrow, by our tests."], "values": {"bulk_modulus_GPa": 33.9, "shear_modulus_GPa": 12.7, "young_modulus_GPa": 33.8, "poisson_ratio": 0.33, "elastically_stable": true, "elastic_constants_GPa": {"C11": 57.2, "C12": 22.6, "C13": 25.2, "C22": 53.6, "C23": 28.8, "C33": 46.5, "C44": 13.6, "C55": 14.2, "C66": 13.2, "C14": -2.6, "C15": 6.5, "C16": -1.6, "C24": 3.5, "C25": 5.0, "C26": 1.8, "C34": -4.2, "C35": 0.4, "C36": 2.3, "C45": -1.9, "C46": 0.3, "C56": -0.1}, "density_g_per_cm3": 4.29, "hydrostatic_bulk_modulus_GPa": 33.3, "bulk_modulus_bounds_GPa": [33.3, 34.5], "shear_modulus_bounds_GPa": [11.7, 13.6], "universal_anisotropy_index": 0.82, "bulk_over_shear_modulus": 2.68, "young_moduli_along_x_y_z_GPa": [39.4, 30.1, 23.9], "linear_compressibilities_along_x_y_z_per_TPa": [10.0, 9.49, 10.5], "longitudinal_sound_speed_km_per_s": 3.44, "transverse_sound_speed_km_per_s": 1.72, "mean_sound_speed_km_per_s": 1.93, "debye_temperature_K": 203, "minimum_lattice_thermal_conductivity_W_per_m_K": 0.48}, "structure": {"cell": {"a": 6.787, "b": 6.816, "c": 10.127, "alpha": 71.57, "beta": 79.09, "gamma": 66.5}, "sites": [["Rb", "2i", 0.2139, 0.4658, 0.1217], ["Rb", "2i", 0.2371, 0.2633, 0.5318], ["Rb", "2i", 0.2572, 0.9114, 0.3374], ["Rb", "2i", 0.278, 0.0065, 0.9426], ["Sn", "2i", 0.2747, 0.6564, 0.7475], ["O", "2i", 0.039, 0.7999, 0.8745], ["O", "2i", 0.1266, 0.6632, 0.5957], ["O", "2i", 0.4497, 0.3529, 0.8505], ["O", "2i", 0.4613, 0.8348, 0.6881]], "relaxed_in": "r²SCAN", "starting_structure": "a measured one from the Crystallography Open Database"}, "ground_state": {"method": "r²SCAN", "program": "dft", "energy_above_hull_meV_per_atom": 0, "magnetic_order": "none"}, "run_times": {"this_property": ["r²SCAN relaxation in a fixed cell for the elastic constants, 13 runs (18 atoms, 60 k-points): from 18 s (4 steps) to 31 s (5 steps) on 16 vCPUs (AMD EPYC), summing to 5.2 min."]}}